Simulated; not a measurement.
{"step": "SiHCH3* → CH3* + SiH*", "face": "ScSi(010)", "about": "Part of a network of reactions for the thermal atomic layer deposition of ScSi on itself. The slab was cut from the crystal at rev-vdW-DF2's lattice (a = 3.975, b = 9.870, c = 3.658 Å), and is 7.6 Å thick, with its lowest 50% of atoms held and Sc and Si outermost. In rev-vdW-DF2 it had the lowest surface energy of 26 endings of 9 low-index faces that aren't polar, each in its smallest cell, at chemical potentials midway between those of the film's equilibria with its two neighbouring solids. In rev-vdW-DF2's tests of this slab with Cl, CO and an adatom, a finer k-mesh than the energies' moved an energy of adsorption by up to 0.01 eV (0.6%), a wider cell (where the site was the same) by 0.007 eV (0.3%), and more held layers by 0.02 eV (1.1%), where the percentages are of those energies' mean size. Its low work function can bring the program's warning of density in the vacuum, but 7.5 Å more vacuum moved the energies of HN(CH₃)₂, CH₃ and Br by at most 0.001 eV (0.1% of their binding).", "method": "Plane-wave PAW DFT in our DFT code. rev-vdW-DF2 made the structures and vibrations, from starts that learned potentials proposed, and r²SCAN+rVV10, optB88-vdW and RPBE are single points on those structures. optB88-vdW is close kin to rev-vdW-DF2, so their agreement shows little, and RPBE has no dispersion, so it binds large fragments too weakly. A star marks what is adsorbed. Each fragment is alone in its cell on a clean face, where a film that grows is crowded and rough. Energies are electronic, with no zero-point energy unless they say so. The slab is Sc32Si32, with its lowest 32 atoms held, in a cell of 1.16 nm² by 25 Å, with a dipole correction. Its k-mesh is 2×2 shifted for structures and 3×3 for energies, which are extrapolated from a Gaussian smearing of 0.2 eV. Each energy had a search for lower electronic states. rev-vdW-DF2's also tested for a magnet, and the other methods have spin only where it found one. Wavenumbers are with the slab held still, so by the reduced mass the stretch of a bond to one of its atoms is too low, by up to about half where that atom is much the lighter. Reactants and products are each at their lowest found, and apart, from runs that aren't among those timed here. Atoms count as bonded within 1.22 times the sum of their covalent radii plus 0.1 Å, and hollows of different stacking aren't told apart.", "search": "The learned potential PET-MAD began 18 scans and 40 guesses with the bonds half made, and refined the lowest, which it also tried at 24 other places. Another learned potential climbed from 32 copies of the lowest tops. DFT tried 2 of the lowest paths, and a lower one may exist. Moves between sites and conformers are taken to be faster than the step. One calculator jumped between all these structures, which is the likely cause of any warning on its trajectory's energy.", "known_errors": ["Against 15 barriers of small molecules on Ru, Rh, Ir and NiAl, derived from measurements (three are those of functionals that match molecular beams, one of them RPBE), the mean absolute error was 0.41 eV (46% of the mean size) in rev-vdW-DF2, 0.50 (55%) in r²SCAN+rVV10, 0.35 (39%) in optB88-vdW and 0.16 (18%) in RPBE. On average rev-vdW-DF2 put the 7 from the gas 0.56 eV (77%) too low, the 5 splittings on the surface 0.29 eV (31%) too low and the 3 recombinations 0.28 eV (22%) too high. In rev-vdW-DF2, 29 differences between them of over 0.2 eV (0.87 on average) were 58% off, and 86% had the right sign. So rev-vdW-DF2 missed our pass mark (0.2 eV and 25%, with differences under 50% off and 85% right in sign). RPBE met it. Trends between faces are barely tested. No measured case had a halogen, a precursor or a large ligand, or was on Mo or a silicide.", "A random 162 steps were searched again on PET-MAD alone, about three times as hard and from another seed. In rev-vdW-DF2 its top was over 0.1 eV lower (about 14% of a typical barrier) in 24, and that much higher in 11. Only 10 of the lower ones were converged saddles that lead to the products, and those were at most 0.5 eV lower.", "As a test of the program alone, VASP made r²SCAN+rVV10 single points on the same structures for 1099 steps of smaller fragments without spin. Its barriers differed from our DFT code's by a mean 0.004 eV (0.6% of their mean size), and by at most 0.03."], "outcome": "The top is a saddle that was converged on DFT's forces, with a negative curvature along its mode. DFT relaxations from its two sides gave the structures before and after it. Those could stop at 0.05 eV/Å, so either may be a shelf and no true minimum.", "top_above_the_reactants_eV": {"rev-vdW-DF2": 0.55, "r²SCAN+rVV10": 0.55, "optB88-vdW": 0.52, "RPBE": 0.56, "range": "0.04 eV, 7% of their mean size (0.03 eV without RPBE)"}, "reaction_energy_eV": {"rev-vdW-DF2": -0.33, "r²SCAN+rVV10": -0.38, "optB88-vdW": -0.35, "RPBE": -0.34, "range": "0.05 eV, 14% of their mean size (0.05 eV without RPBE)", "signs": "agree"}, "rates": {"about": "By transition-state theory, at kT/h over the highest in free energy of the top and the two sides, with no tunnelling, diffusion or count of equivalent paths. Where two fragments meet, a constant is per site, and is to be multiplied by both coverages. The adsorbate's atoms vibrate harmonically on a rigid slab, with imaginary modes and those under 50 cm⁻¹ raised to that, which understates the entropy of what is loosely bound.", "°C": [200, 300, 400], "forward": {"rev-vdW-DF2_zero_point_change_to_the_top_eV": -0.09, "rev-vdW-DF2_prefactor_over_the_top_at_300_°C_per_s": "1.1e+13", "log10_rate_constant_per_s": {"rev-vdW-DF2": [8.1, 9.0, 9.7], "r²SCAN+rVV10": [8.0, 9.0, 9.6], "optB88-vdW": [8.4, 9.3, 9.9], "RPBE": [8.0, 8.9, 9.6], "range": [0.4, 0.4, 0.3], "range_without_RPBE": [0.4, 0.3, 0.3]}}, "backward": {"rev-vdW-DF2_zero_point_change_to_the_top_eV": 0.0, "rev-vdW-DF2_prefactor_over_the_top_at_300_°C_per_s": "9.8e+12", "log10_rate_constant_per_s": {"rev-vdW-DF2": [3.6, 5.3, 6.5], "r²SCAN+rVV10": [3.0, 4.7, 6.0], "optB88-vdW": [3.7, 5.3, 6.5], "RPBE": [3.4, 5.1, 6.3], "range": [0.7, 0.6, 0.5], "range_without_RPBE": [0.7, 0.6, 0.5]}}}, "in_rev-vdW-DF2": {"apart": {"SiHCH3*": "Si to 2 Sc and 1 Si; H to 1 Sc", "CH3*": "C to 2 Sc", "SiH*": "Si to 4 Sc and 1 Si"}, "along_the_path": {"before": {"eV_against_the_top_on_the_structures_mesh": -0.51, "parting_C1–Si5_Å": 1.97, "bonded": "C to 1 Sc; Si to 3 Sc and 1 Si; H to 1 Sc"}, "top": {"eV_against_the_top_on_the_structures_mesh": 0.0, "parting_C1–Si5_Å": 2.75, "bonded": "C to 1 Sc; Si to 4 Sc and 1 Si; H to 1 Sc"}, "after": {"eV_against_the_top_on_the_structures_mesh": -0.74, "parting_C1–Si5_Å": 4.27, "bonded": "C to 2 Sc; Si to 4 Sc and 1 Si"}}, "at_the_top": {"bonds_to_the_slab_Å": {"C1–Sc(s)": [2.25], "Si5–Si(s)": [2.3], "Si5–Sc(s)": [2.94, 2.99, 3.01, 3.08], "H6–Sc(s)": [2.16]}, "own_bonds_Å": {"C1–H2": 1.12, "C1–H3": 1.11, "C1–H4": 1.1, "Si5–H6": 1.58}, "bader_charge_e": -1.06, "bader_charges_e": {"C1": -0.46, "H2": -0.05, "H3": -0.03, "H4": 0.0, "Si5": 0.17, "H6": -0.68}, "work_function_eV": {"clean": 2.93, "with_it": 3.49}, "d_band_centre_of_the_bonded_atoms_when_clean_eV": 1.38, "largest_move_of_a_slab_atom_Å": 0.3, "wavenumbers_cm-1": "210i 93 104 114 168 261 306 377 469 523 847 1051 1345 1384 1623 2776 2922 3040", "structure_Å": "C1 0.00 0.00 2.47; H2 0.84 -0.73 2.37; H3 0.42 1.01 2.62; H4 -0.55 -0.27 3.38; Si5 -2.60 0.02 1.58; H6 -2.28 -1.50 1.90; Sc(s) 0.07 -0.02 0.23; Si(s) -2.55 -0.09 -0.72; Sc(s) -5.19 -0.07 0.06; Sc(s) -2.37 -2.67 0.09; Sc(s) -2.76 2.55 0.09"}}, "run_times": ["a search for a fragment's poses with the learned potential PET-MAD (70 atoms): 168 s on 16 vCPUs (AMD EPYC).", "a search for a step's saddles with the learned potential PET-MAD (70 atoms): 307 s on 16 vCPUs (AMD EPYC).", "rev-vdW-DF2 search for a saddle and its ends in our DFT code, with the learned potential PET-MAD choosing the steps (70 atoms): 466 s on 16 vCPUs (AMD EPYC).", "rev-vdW-DF2 relaxation of a slab in our DFT code (64 atoms): 66 s on 16 vCPUs (Intel Xeon).", "rev-vdW-DF2 single point on a slab in our DFT code, with a search for lower electronic states, 3 runs (64 to 70 atoms): 26 to 1,188 s each on 16 vCPUs (AMD EPYC, Intel Xeon).", "r²SCAN+rVV10 single point on a slab in our DFT code, with a search for lower electronic states, 2 runs (64 to 70 atoms): 99 to 166 s each on 16 vCPUs (AMD EPYC, Intel Xeon).", "optB88-vdW single point on a slab in our DFT code, with a search for lower electronic states, 2 runs (64 to 70 atoms): 34 to 77 s each on 16 vCPUs (AMD EPYC, Intel Xeon).", "RPBE single point on a slab in our DFT code, with a search for lower electronic states, 2 runs (64 to 70 atoms): 34 to 48 s each on 16 vCPUs (AMD EPYC, Intel Xeon).", "searches for saddles and their ends with a learned potential, and not DFT (70 atoms): 20 s on one shared H100.", "rev-vdW-DF2 force constants of an adsorbate by finite differences in our DFT code (70 atoms): 1,837 s on 16 vCPUs (Intel Xeon)."]}